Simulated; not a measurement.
{"formula": "C11H14N2O2", "space_group": "C2/c", "property": "electric field gradients and quadrupole couplings", "method": {"name": "r²SCAN+rVV10", "program": "dft", "known_error": "In our tests on 74 crystals, 83 quadrupole couplings of various elements lay typically 10% from the measured ones, and within 25% four times in five, though small ones can be far off."}, "notes": ["The gradients are for atoms at rest. Vzz is the tensor's principal value of largest size. A coupling is the size of eQVzz/h, for the isotope's tabulated quadrupole moment Q (Stone, IAEA, INDC(NDS)-0833, 2021). A site's number counts its element's sites in the structure's order.", "Our tests had no ²H, and no ¹⁴N in a molecule. Where water or a CH₃, NH₃ or NH₄ group turns, a measured coupling is an average, and can be far smaller.", "The remaining notes are on the crystal's structure and ground state.", "In a crystal of molecules, the gap in r²SCAN+rVV10 was typically 35 to 45% narrower than by G₀W₀ in our tests."], "caution": "Some of these results are doubtful; see the notes after them.", "structure": {"cell": {"a": 12.208, "b": 7.704, "c": 10.559, "beta": 95.6}, "sites": [["C", "4e", 0, 0.0639, 0.25], ["C", "8f", 0.0176, 0.1748, 0.3709], ["C", "8f", 0.1018, 0.0531, 0.74], ["C", "8f", 0.1132, 0.3036, 0.3694], ["C", "8f", 0.1282, 0.1834, 0.8439], ["C", "8f", 0.1277, 0.3965, 0.4891], ["H", "8f", 0.0338, 0.0904, 0.4533], ["H", "8f", 0.0583, 0.2446, 0.1165], ["H", "8f", 0.0543, 0.255, 0.8638], ["H", "8f", 0.1005, 0.3987, 0.2924], ["H", "8f", 0.1584, 0.117, 0.9321], ["H", "8f", 0.1911, 0.2732, 0.8179], ["H", "8f", 0.191, 0.2385, 0.3567], ["O", "8f", 0.1575, 0.0367, 0.6515], ["N", "8f", 0.136, 0.4659, 0.5865]], "relaxed_in": "r²SCAN+rVV10", "starting_structure": "a measured one from the Crystallography Open Database"}, "values": {"sites": {"C1": {"Vzz_1e21_V_per_m2": -0.51, "asymmetry": 0.18}, "C2": {"Vzz_1e21_V_per_m2": 1.42, "asymmetry": 0.96}, "C3": {"Vzz_1e21_V_per_m2": 5.23, "asymmetry": 0.13}, "C4": {"Vzz_1e21_V_per_m2": 2.08, "asymmetry": 0.36}, "C5": {"Vzz_1e21_V_per_m2": 0.81, "asymmetry": 0.87}, "C6": {"Vzz_1e21_V_per_m2": -4.08, "asymmetry": 0.02}, "H1": {"Vzz_1e21_V_per_m2": 2.75, "asymmetry": 0.04, "isotope": "2H", "quadrupole_coupling_size_MHz": 0.19, "highest_NQR_line_MHz": 0.145}, "H2": {"Vzz_1e21_V_per_m2": 2.68, "asymmetry": 0.03, "isotope": "2H", "quadrupole_coupling_size_MHz": 0.185, "highest_NQR_line_MHz": 0.14}, "H3": {"Vzz_1e21_V_per_m2": 2.74, "asymmetry": 0.05, "isotope": "2H", "quadrupole_coupling_size_MHz": 0.189, "highest_NQR_line_MHz": 0.144}, "H4": {"Vzz_1e21_V_per_m2": 2.61, "asymmetry": 0.05, "isotope": "2H", "quadrupole_coupling_size_MHz": 0.181, "highest_NQR_line_MHz": 0.138}, "H5": {"Vzz_1e21_V_per_m2": 2.7, "asymmetry": 0.04, "isotope": "2H", "quadrupole_coupling_size_MHz": 0.187, "highest_NQR_line_MHz": 0.142}, "H6": {"Vzz_1e21_V_per_m2": 2.81, "asymmetry": 0.04, "isotope": "2H", "quadrupole_coupling_size_MHz": 0.194, "highest_NQR_line_MHz": 0.147}, "H7": {"Vzz_1e21_V_per_m2": 2.65, "asymmetry": 0.05, "isotope": "2H", "quadrupole_coupling_size_MHz": 0.183, "highest_NQR_line_MHz": 0.14}, "O": {"Vzz_1e21_V_per_m2": -18.5, "asymmetry": 0.37, "isotope": "17O", "quadrupole_coupling_size_MHz": 11.4, "highest_NQR_line_MHz": 3.34}, "N": {"Vzz_1e21_V_per_m2": -7.69, "asymmetry": 0.05, "Vzz_axis": "towards a neighbouring C", "isotope": "14N", "quadrupole_coupling_size_MHz": 3.8, "highest_NQR_line_MHz": 2.89}}}, "ground_state": {"method": "r²SCAN+rVV10", "program": "dft", "energy_above_hull_meV_per_atom": 208, "magnetic_order": "none"}, "notes_on_the_results": {"notes": ["Among the atoms of N, Vzz lies along 2 different directions.", "By Löwdin's projections, N's p orbital along the axis of Vzz holds 1.49 electrons, and the two across it 1.13 each on average. These counts move charge from anions to cations, so they compare only between sites with like neighbours, and to about 0.03 electron. In our tests such counts followed large changes of a gradient, but not always those of about 10%.", "Where the asymmetry is near 1, Vzz's sign and axis say little.", "The remaining notes are on the crystal's structure and ground state.", "Its volume ends 8% smaller than in the measured structure from which it began. The calculation leaves out thermal and zero-point expansion."]}, "run_times": {"this_property": ["r²SCAN+rVV10 single point with electric field gradients (58 atoms, 75 k-points): 10 s on 16 vCPUs (AMD EPYC).", "r²SCAN+rVV10 single point (58 atoms, 75 k-points): 15 s on 16 vCPUs (AMD EPYC).", "Together these used 6.7 vCPU-minutes."]}}